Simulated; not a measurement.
{"formula": "NaBF4", "space_group": "Cmcm", "property": "surface energy and band edges", "of": {"face": "(1 0 0)", "termination": "F, with NaBF2 at 1.14 Å beneath it as cut"}, "method": {"name": "r²SCAN on a slab, with HSE06 for the band edges that are marked so", "program": "dft", "known_error": "In our tests on ten faces, ionisation energies were on average 0.4 eV off in HSE06 and 0.8 in r²SCAN, and up to 1.1 and 1.7 too low (MgO), and seven faces' affinities 0.3 and 0.4 eV off on average, and up to 0.9 and 1.2; the surface energy is untested."}, "notes": ["The band edges are the crystal's own, and leave out the face's states in the gap.", "The cut breaks 9.7 Na–F (2.39 Å) bonds per nm², for the two new faces together.", "The slab is bare and stoichiometric. A learned potential (PET-OMat) chose its cut and starting positions, from which r²SCAN relaxed it, with its middle held. A reconstruction may have been missed.", "The remaining notes are on the crystal's structure and ground state.", "The gap of a halide in r²SCAN is typically 25 to 35% too narrow, by our tests."], "caution": "Some of these results are doubtful; see the notes after them.", "structure": {"cell": {"a": 6.772, "b": 6.082, "c": 6.77}, "sites": [["Na", "4c", 0, 0.1481, 0.25], ["B", "4c", 0, 0.6515, 0.25], ["F", "8f", 0, 0.213, 0.5824], ["F", "8g", 0.1679, 0.5174, 0.25]], "relaxed_in": "r²SCAN", "starting_structure": "a measured one from the Crystallography Open Database", "slab": {"atoms": 72, "thickness_A": 20.3, "surface_cell": {"a": 6.08, "b": 6.77, "gamma": 90.0}}}, "values": {"surface_energy_J_per_m2": 0.16, "ionisation_energy_eV": 10.17, "electron_affinity_eV": 1.06, "ionisation_energy_hse06_eV": 11.37, "electron_affinity_hse06_eV": 0.82, "gap_at_face_eV": 8.83, "filled_surface_states_above_valence_top_eV": 0.28, "tensile_surface_stress_averaged_over_directions_N_per_m": 0.2, "outer_atoms_move_out_from_slab_middle_A": {"F": -0.06}}, "ground_state": {"method": "r²SCAN", "program": "dft", "energy_above_hull_meV_per_atom": 0, "magnetic_order": "none"}, "notes_on_the_results": {"notes": ["The gap is wider than any in our tests, so the band edges may be off by more than in those."]}, "run_times": {"this_property": ["The learned potential PET-OMat, first guess at the structure, which DFT may not use (12 atoms): 10 s on 4 vCPUs (AMD EPYC).", "The learned potential PET-OMat, screening and relaxations of candidate slabs, 3 runs (at most 128 atoms): from 53 s (1 face) to 5.3 min (14 faces) on 16 vCPUs, summing to 8.2 min.", "r²SCAN relaxation in a fixed cell, 6 runs (cell with vacuum): from 11 s (24 atoms, 16 k-points, 5 steps) to 23 s (72 atoms, 9 k-points, 2 steps) on 16 vCPUs (Intel Xeon), summing to 1.8 min.", "r²SCAN single point, 9 runs: from 7 s (12 atoms, 96 k-points) to 43 s (48 atoms, 12 k-points, cell with vacuum) on 4 vCPUs (Intel Xeon), summing to 3.0 min.", "r²SCAN single point, 3 runs (cell with vacuum): from 9 s (72 atoms, 12 k-points) to 13 s (36 atoms, 25 k-points) on 16 vCPUs, summing to 33 s.", "r²SCAN single point with band energies, 3 runs (cell with vacuum): from 8 s (36 atoms, 25 k-points, bands at 24 k-points) to 50 s (72 atoms, 9 k-points, bands at 16 k-points) on 16 vCPUs, summing to 1.8 min.", "r²SCAN single point with band energies, 2 runs (12 atoms, bands at 1 k-point): 6 s (32 k-points) and 6 s (63 k-points) on 4 vCPUs (Intel Xeon).", "HSE06 single point with band energies (12 atoms, 32 k-points, bands at 1 k-point): 11 s on 16 vCPUs (AMD EPYC).", "HSE06 single point, 3 runs (cell with vacuum): from 12 s to 30 s (both of those: 48 atoms, 4 k-points) on 16 vCPUs, summing to 63 s.", "Together these used 3.8 vCPU-hours.", "These runs were for 3 cuts of its faces together."]}}